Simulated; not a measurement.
{"formula": "MgAl2Te2Se2", "space_group": "P1", "property": "electronic permittivity and Born charges", "method": {"name": "HSE06 perturbation theory, with the ions held, on the structure from r²SCAN+rVV10", "program": "dft", "known_error": "In our tests of HSE06 on 19 crystals without moments, the electronic permittivity was typically 2% from the measured one, and at worst 35% too low."}, "notes": ["The indices and the reflectance, at normal incidence, hold well below the gap and above the vibrations, and the polarisability is by Clausius and Mossotti's relation. A single permittivity is a mean over directions, and the single index and the reflectance follow from the mean electronic permittivity. The principal indices are listed lowest first, and the birefringence is their spread.", "Tensors have x along a and y in the plane of a and b, and a Born tensor is that of the atom at its site's listed position, with a row for each direction of the field. An element's sites are numbered in the structure's order.", "The structure's stability wasn't tested in HSE06.", "The values leave out spin–orbit coupling.", "The remaining notes are on the crystal's structure and ground state.", "The gap in r²SCAN+rVV10 is typically 20 to 30% too narrow, by our tests."], "values": {"electronic_permittivity": 5.67, "refractive_index": 2.38, "principal_refractive_indices": [2.35, 2.375, 2.415], "birefringence": 0.065, "reflectance_below_the_gap": 0.167, "electronic_polarisability_Å3_per_formula_unit": 29.2, "electronic_permittivity_tensor": [[5.54, -0.02, 0.07], [-0.02, 5.65, -0.03], [0.07, -0.03, 5.81]], "born_charges_e": [{"site": "Mg", "mean": 2.05, "tensor": [[2.13, 0.27, -0.04], [-0.28, 2.19, -0.03], [-0.11, 0, 1.83]]}, {"site": "Al1", "mean": 2.43, "tensor": [[2.33, 0.3, -0.04], [-0.34, 2.3, 0.06], [0.03, 0.02, 2.67]]}, {"site": "Al2", "mean": 2.48, "tensor": [[2.39, -0.52, 0.04], [0.52, 2.44, -0.04], [0.14, 0.05, 2.6]]}, {"site": "Te1", "mean": -1.55, "tensor": [[-1.34, -0.33, 0.2], [-0.27, -1.73, -0.44], [0.24, -0.43, -1.59]]}, {"site": "Te2", "mean": -1.53, "tensor": [[-1.67, 0.29, -0.4], [0.31, -1.38, -0.37], [-0.44, -0.42, -1.53]]}, {"site": "Se1", "mean": -1.94, "tensor": [[-2.07, 0.28, 0.62], [0.36, -1.75, 0.23], [0.52, 0.22, -2.01]]}, {"site": "Se2", "mean": -1.94, "tensor": [[-1.77, -0.29, -0.39], [-0.3, -2.06, 0.59], [-0.37, 0.55, -1.98]]}]}, "structure": {"cell": {"a": 5.94, "b": 6.008, "c": 6.936, "alpha": 114.33, "beta": 114.49, "gamma": 90.23}, "sites": [["Mg", "1a", 0, 0, 0], ["Al", "1a", 0.2729, 0.7729, 0.4965], ["Al", "1a", 0.4985, 0.5416, 0.9941], ["Te", "1a", 0.1174, 0.1567, 0.7205], ["Te", "1a", 0.8696, 0.4176, 0.2728], ["Se", "1a", 0.3982, 0.8901, 0.2565], ["Se", "1a", 0.6092, 0.6337, 0.7338]], "relaxed_in": "r²SCAN+rVV10", "starting_structure": "a calculated one from the Open Quantum Materials Database"}, "ground_state": {"method": "r²SCAN+rVV10", "program": "dft", "energy_above_hull_meV_per_atom": 15, "magnetic_order": "none"}, "run_times": {"this_property": ["HSE06 single point (7 atoms, 3×3×3 k-mesh): 17 s on 16 vCPUs (Intel Xeon).", "HSE06 DFPT permittivity and Born charges with their ground state (7 atoms, 3×3×3 k-mesh, further k-points of its own for the field's response): 5.7 min on 16 vCPUs (Intel Xeon).", "Together these used 96 vCPU-minutes."]}}